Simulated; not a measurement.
{"formula": "FeRu3Ir4", "space_group": "C2/m", "property": "band gap", "method": {"name": "HSE06, without phonons or spin–orbit coupling", "program": "dft", "known_error": "In our tests HSE06 closed several narrow gaps, of up to 0.3 eV, and an optical one of 0.75 eV. A zero can also be false where the real crystal has a lower symmetry."}, "notes": ["The remaining notes are on the crystal's structure and ground state.", "r²SCAN puts the magnetic metals Cr, Fe and Co too low in energy beside many of their compounds, so one that has been made can seem unstable, most of all where that element is among its competing phases.", "r²SCAN can give a metal moments that are too large, or that the real one lacks, and can choose the wrong order."], "structure": {"cell": {"a": 17.651, "b": 2.694, "c": 4.644, "beta": 94.79}, "sites": [["Fe", "2a", 0, 0, 0], ["Ru", "2d", 0, 0.5, 0.5], ["Ru", "4i", 0.2483, 0, 0.7524], ["Ir", "4i", 0.1246, 0, 0.3777], ["Ir", "4i", 0.3751, 0, 0.1237]], "relaxed_in": "r²SCAN", "starting_structure": "a calculated one from the Alexandria database"}, "values": {"band_gap_eV": 0.0}, "ground_state": {"method": "r²SCAN", "program": "dft", "energy_above_hull_meV_per_atom": 74, "band_gap_eV": 0.0, "band_gap_with_spin_orbit_eV": 0.0, "magnetic_order": "antiferromagnetic"}, "run_times": {"this_property": ["HSE06 single point with band energies (16 atoms, 80 k-points, bands at 7 k-points, spin-polarised): 3.3 min on 16 vCPUs (AMD EPYC).", "HSE06 single point (16 atoms, 80 k-points, spin-polarised): 1.7 min on 16 vCPUs (AMD EPYC).", "Together these used 80 vCPU-minutes."]}}